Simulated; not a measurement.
{"formula": "Fe5Ir4", "space_group": "I4/mmm", "property": "orbital make-up of the electronic states", "method": {"name": "r²SCAN, with Löwdin's projections of the states", "program": "our DFT code", "known_error": "In our tests on 61 crystals, our DFT code and VASP agreed within 0.05 eV on a centre and 1 point on a share nine times in ten, but another choice of orbitals often changes a share by 10 to 60% of itself, and typically moves a centre by 0.1 eV, or by 0.3 for an early metal's d and 0.7 for a metal's p."}, "notes": ["Our DFT code projects the states on free atoms' orbitals, made orthogonal by Löwdin's method, and our own script averages over energy, so counts and shares are approximate.", "A shell's centre is the mean energy of the middle 80% of its filled states, over all its element's atoms, and its marks are the means around their 10% and 90% points. Its count includes its share of the bonds, so a formally empty shell has one too.", "Energies are from the Fermi level, and states are counted down to −12 eV. A shell may have gaps between its marks, so its centre is a mean and needn't be a level. Weight in a distant band can pull a mark far out, and the centre too.", "Densities of states are of both spins, and are converged to about 5%, except beside narrow peaks and in dips. Those at the Fermi level are averaged over about 0.1 eV, so beside a steep edge they take in its tail.", "The rest of the states lies in shells that aren't named, such as most elements' outer s, or in no orbital, as between the atoms. Most metals' empty p shells aren't projected on, so their neighbours' counts and shares take in part of that weight.", "These states are calculated without spin–orbit coupling, which would split Ir 5d.", "The remaining notes are on the crystal's structure and ground state.", "r²SCAN puts the magnetic metals Cr, Fe and Co too low in energy beside many of their compounds, so one that has been made can seem unstable, most of all where that element is among its competing phases.", "r²SCAN can give a metal moments that are too large, or that the real one lacks, and can choose the wrong order."], "caution": "The crystal's structure or ground state is in some doubt; see the notes after the results.", "structure": {"cell": {"a": 8.178, "c": 3.552}, "sites": [["Fe", "2a", 0, 0, 0], ["Fe", "8i", 0.3333, 0, 0], ["Ir", "8h", 0.3368, 0.3368, 0]], "relaxed_in": "r²SCAN", "starting_structure": "a calculated one from the Alexandria database"}, "values": {"filled_shells": {"Fe 3d": {"electrons_per_atom": 6.6, "centre_eV": -3.28, "lower_mark_eV": -5.6, "upper_mark_eV": -1.0}, "Ir 5d": {"electrons_per_atom": 8.0, "centre_eV": -3.62, "lower_mark_eV": -6.1, "upper_mark_eV": -0.9}}, "states_at_the_fermi_level_per_eV_per_atom": 0.76, "mean_states_per_eV_per_atom_in_ranges_from_the_fermi_level": {"−1.5 to 0 eV": 0.96, "−0.3 to 0 eV": 0.77, "0 to 0.3 eV": 0.74, "0 to 1.5 eV": 0.97}, "shares_at_the_fermi_level_percent": {"Ir 5d": 45, "Fe 3d": 44, "the rest": 11}, "states_at_the_fermi_level_per_eV_per_atom_of_its_element": {"Fe 3d": 0.6, "Ir 5d": 0.77}}, "ground_state": {"method": "r²SCAN", "program": "our DFT code", "energy_above_hull_meV_per_atom": 138, "magnetic_order": "antiferromagnetic"}, "notes_on_the_results": {"notes": ["Within 1.5 eV of the Fermi level the density of states, per eV and atom and averaged over about 0.1 eV, is highest (1.28) at +1.15 eV. Within 1.5 eV of the Fermi level it is lowest (0.71) at +0.15 eV.", "The remaining notes are on the crystal's structure and ground state.", "In its magnetic order, a distortion strains the crystal by up to 0.6% and shifts atoms by up to 0.01 Å, which is averaged out in the structure that is given."]}, "run_times": {"this_property": ["Our DFT code, r²SCAN single point with density of states (18 atoms, 250 k-points, 1,216-point k-mesh for the density of states, spin-polarised): 2.8 min on 16 vCPUs (AMD EPYC)."]}}